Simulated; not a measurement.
{"material": "amorphous SiO₂/largely crystalline HfO₂ with an oxide layer of 75% Zr and 25% Hg", "family": "dipole layers between amorphous silica and largely crystalline hafnia", "design": {"dopant": "Zr", "codopant": "Hg", "share": 25}, "added_cations_1e14_per_cm2": {"Hg": 1.81, "Zr": 5.44}, "method": "Learned potentials made this structure. NEP89 quenched the two films, and PET-MAD relaxed them, and then, with every mass set to 25 u, melted the middle of the stack at 5000 K, held it at 3200 K for 4.5 ps, cooled it to 1400 K in 9 ps and then to 100 K, and relaxed it. r²SCAN at 500 eV (PAW, Γ point, dipole correction) then relaxed it for up to 12 steps, towards 0.12 eV/Å. Atoms tagged 0 stayed where the potentials put them, and those tagged 2 moved as one body. The undoped stacks' and crystalline oxides' values were calculated beforehand in the DFT code, with the same PAW files. A threshold shift is the vacuum step of a blank, which is the same stack with a layer of HfO₂, less this stack's.", "check_against_measurements": "This method missed its check: for six elements, differences between mean shifts were 0.32 V off, where 0.25 was allowed and predicting no change gives 0.44. That supports a large change's direction, and not its size. The other quantities are unchecked. No measured shift was compared for Hg. No measured shift was compared for Zr.", "limits": "There is no silicon channel, gate metal or fixed charge, and the layer was put at the interface by hand. The potentials have no explicit long-range electrostatics. PET-MAD's energies favour large dipoles more than r²SCAN's do, so it probably exaggerates differences between layers. The slab's free faces can set its gap. The melt's height is fixed by an assumed volume for each oxide, which the added thickness mostly repeats.", "note": "This is one small glass. Its step scatters from glass to glass by 0.6 to 1.2 V, depending on the layer, so only the mean of many is a prediction. A state's shares are as the DFT code divides it among the atoms, and another division would give other shares.", "zero_of_the_shifts": "The blank only adds HfO₂ to HfO₂, which should shift nothing, yet its vacuum step lies 0.26 ± 0.05 V from that of the stack with no layer, for an unknown cause. So the zero of these shifts is unsure by about that much, and those from the blank were mostly more negative than the measured ones.", "threshold_shift_of_all_cells_V": {"mean": -0.465, "standard_error": 0.078, "cells": 104, "mean_from_the_stack_with_no_layer": -0.166}, "r2SCAN": {"vacuum_step_hafnia_less_silica_eV": -0.507, "slab_gap_eV": 3.209, "highest_filled_state_shares": {"O": 0.94, "Si": 0.0, "Hf": 0.03, "Zr": 0.02, "Hg": 0.01}, "lowest_empty_state_shares": {"O": 0.51, "Si": 0.03, "Hf": 0.02, "Zr": 0.05, "Hg": 0.39}, "threshold_shift_V": -0.783, "largest_force_left_eV_per_angstrom": 0.12, "dopants": {"Hg": {"effective_coordination_number": 2.38, "oxygen_bond_angstrom": 2.126, "share_of_its_oxygens_on_Si": 0.4, "share_of_its_oxygens_on_Hf": 0.4}, "Zr": {"effective_coordination_number": 5.13, "oxygen_bond_angstrom": 2.079, "share_of_its_oxygens_on_Si": 0.22, "share_of_its_oxygens_on_Hf": 0.61}}, "Si_O_Si_bridges": 45, "oxygens_on_one_Si": 6, "O_O_bonds": 0}, "structure_from_the_learned_potentials": {"cell_angstrom": [10.5, 10.5, 29.0], "elements": "O O O Si O Si Si Si Si O O O Si O O Si O O Si O Si O O Si O Si O Si O Si O O O O O Si O O Si O Si O O O O O O Si O O O O O O O Si O Si Si Si Si O Si O O O O O Si O O O O Hf O Hf Hf O O O O O O O O O Hf Hf O O O Hf O Hf O O O O Hf O Hf O O O Hf O Hf Hf O O O O Hf Hf Hf O Hf Hf O Hf O O O Hf Hf Hf O O O Hf O Hf O O O O O O O O Hf O O O O O O Zr O O O O O Zr O Hg O Zr Zr O O O Zr O Zr Hg", "tags": "1010011110010111110000110000100011111101010100100001000111101011010101002212212212222111212111222221221121112122122111121111221212211121211112221111111111111111111111", "positions_angstrom": [[3.162, 5.769, 9.942], [8.64, 5.703, 7.519], [2.193, 9.777, 9.084], [5.654, 4.928, 6.71], [6.681, 10.021, 8.819], [5.359, 0.336, 8.532], [0.595, 3.993, 13.114], [4.044, 6.927, 10.683], [1.885, 4.995, 9.224], [6.353, 4.644, 8.156], [8.553, 8.902, 7.401], [0.731, 2.533, 12.32], [1.719, 0.686, 8.5], [7.244, 0.306, 12.366], [8.047, 6.088, 11.608], [8.378, 9.756, 11.862], [4.702, 0.781, 9.937], [9.576, 9.655, 12.938], [2.967, 1.622, 5.931], [2.766, 3.223, 5.62], [8.082, 9.222, 8.898], [2.188, 3.916, 7.989], [7.591, 7.736, 9.518], [1.527, 2.59, 10.908], [8.873, 7.211, 5.372], [7.969, 4.474, 8.366], [9.904, 9.843, 5.36], [2.728, 4.519, 6.574], [10.226, 4.916, 12.059], [0.227, 0.651, 5.901], [0.451, 7.987, 6.742], [4.494, 1.259, 5.438], [8.024, 3.595, 12.487], [8.834, 9.838, 10.264], [8.5, 4.306, 9.883], [3.411, 8.854, 8.58], [1.169, 1.511, 9.77], [5.591, 6.542, 11.014], [8.563, 2.838, 5.978], [3.115, 2.45, 11.19], [8.208, 5.837, 5.948], [4.941, 1.376, 12.574], [2.876, 1.287, 7.525], [4.939, 9.32, 12.982], [8.455, 3.114, 7.592], [5.592, 3.574, 5.844], [3.281, 7.52, 12.002], [9.53, 8.482, 6.188], [0.432, 0.506, 7.517], [6.58, 5.996, 5.901], [1.726, 0.815, 5.239], [4.267, 8.256, 9.791], [4.114, 5.325, 6.835], [0.811, 6.047, 8.528], [7.326, 1.817, 5.563], [7.094, 7.158, 10.945], [2.982, 10.327, 11.71], [3.95, 1.086, 11.328], [3.346, 9.039, 12.646], [1.43, 6.865, 7.276], [5.847, 0.196, 13.238], [1.761, 5.754, 6.125], [8.721, 4.639, 11.486], [1.234, 4.051, 10.312], [8.563, 4.352, 5.293], [4.444, 7.034, 14.91], [5.712, 1.647, 7.677], [4.437, 9.752, 7.722], [5.797, 2.002, 6.106], [7.401, 8.384, 12.043], [2.737, 7.598, 7.906], [9.898, 2.016, 5.597], [8.224, 3.049, 21.948], [9.698, 10.048, 23.332], [4.256, 1.529, 19.66], [9.699, 3.048, 23.332], [1.86, 8.298, 22.229], [6.855, 6.052, 18.032], [0.493, 4.796, 23.7], [2.973, 6.548, 21.944], [6.711, 10.419, 17.762], [5.694, 6.55, 21.751], [8.552, 1.299, 23.761], [3.301, 4.798, 23.759], [8.222, 6.551, 21.948], [1.872, 6.554, 18.41], [5.694, 3.001, 19.676], [2.948, 8.344, 18.43], [0.493, 8.299, 23.703], [6.928, 8.447, 19.648], [5.693, 10.048, 21.751], [5.577, 10.074, 19.58], [4.368, 6.858, 17.838], [0.259, 6.487, 19.572], [0.447, 3.047, 21.744], [5.742, 1.298, 23.708], [2.976, 3.048, 21.944], [8.553, 8.3, 23.761], [4.447, 3.047, 23.334], [4.441, 4.708, 19.397], [7.111, 1.3, 22.236], [3.3, 1.299, 23.758], [5.825, 2.931, 14.796], [2.082, 3.119, 18.144], [7.112, 4.799, 22.234], [9.783, 2.849, 18.001], [5.553, 6.529, 19.537], [0.289, 9.931, 19.632], [0.444, 10.047, 21.745], [6.929, 4.698, 20.123], [0.445, 6.549, 21.746], [8.554, 4.801, 23.76], [8.109, 8.937, 17.846], [7.109, 8.3, 22.238], [1.862, 4.797, 22.229], [4.142, 9.983, 18.153], [3.033, 4.948, 17.908], [2.952, 1.195, 18.208], [9.611, 4.719, 19.848], [4.444, 10.048, 23.335], [1.573, 8.341, 20.116], [6.766, 1.266, 20.185], [1.651, 4.803, 20.121], [8.245, 4.525, 18.296], [1.861, 1.299, 22.228], [9.698, 6.549, 23.332], [9.296, 0.154, 18.466], [5.742, 4.798, 23.705], [8.116, 1.943, 15.69], [4.445, 6.547, 23.335], [5.697, 3.048, 21.75], [9.613, 1.2, 16.715], [9.639, 8.229, 19.183], [10.14, 3.996, 14.447], [3.3, 8.298, 23.757], [4.408, 8.242, 19.955], [0.493, 1.299, 23.7], [0.573, 0.756, 15.436], [1.602, 10.107, 18.161], [1.316, 1.32, 20.047], [0.545, 3.208, 19.598], [2.972, 10.049, 21.945], [8.221, 10.049, 21.948], [5.741, 8.298, 23.71], [9.8, 6.007, 17.766], [9.232, 9.603, 16.126], [7.155, 7.866, 16.304], [7.699, 3.739, 14.491], [0.173, 7.321, 14.891], [6.762, 5.514, 14.5], [1.763, 5.41, 16.112], [4.16, 1.756, 16.748], [8.428, 4.627, 16.232], [10.279, 5.6, 15.875], [6.102, 0.186, 14.804], [3.891, 3.673, 14.262], [6.74, 3.008, 17.941], [5.747, 6.134, 16.166], [6.076, 1.497, 16.388], [4.402, 4.654, 16.49], [2.102, 4.55, 13.454], [2.199, 8.927, 13.795], [0.164, 9.467, 14.67], [2.366, 8.306, 16.433], [2.494, 7.09, 15.022], [7.152, 8.076, 14.256]]}, "structure_after_r2SCAN": {"cell_angstrom": [10.5, 10.5, 29.0], "elements": "O O O Si O Si Si Si Si O O O Si O O Si O O Si O Si O O Si O Si O Si O Si O O O O O Si O O Si O Si O O O O O O Si O O O O O O O Si O Si Si Si Si O Si O O O O O Si O O O O Hf O Hf Hf O O O O O O O O O Hf Hf O O O Hf O Hf O O O O Hf O Hf O O O Hf O Hf Hf O O O O Hf Hf Hf O Hf Hf O Hf O O O Hf Hf Hf O O O Hf O Hf O O O O O O O O Hf O O O O O O Zr O O O O O Zr O Hg O Zr Zr O O O Zr O Zr Hg", "tags": "1010011110010111110000110000100011111101010100100001000111101011010101002212212212222111212111222221221121112122122111121111221212211121211112221111111111111111111111", "positions_angstrom": [[3.198, 5.729, 9.871], [8.64, 5.703, 7.519], [2.202, 9.771, 9.05], [5.654, 4.928, 6.71], [6.681, 10.021, 8.819], [5.357, 0.32, 8.501], [0.475, 3.963, 13.068], [4.036, 6.911, 10.61], [1.881, 4.988, 9.214], [6.353, 4.644, 8.156], [8.553, 8.902, 7.401], [0.723, 2.517, 12.298], [1.719, 0.686, 8.5], [7.222, 0.227, 12.279], [7.962, 6.02, 11.567], [8.442, 9.733, 11.852], [4.633, 0.763, 9.859], [9.605, 9.642, 12.937], [2.967, 1.622, 5.931], [2.766, 3.223, 5.62], [8.082, 9.222, 8.898], [2.188, 3.916, 7.989], [7.567, 7.73, 9.492], [1.522, 2.598, 10.894], [8.873, 7.211, 5.372], [7.969, 4.474, 8.366], [9.904, 9.843, 5.36], [2.728, 4.519, 6.574], [10.124, 4.866, 12.007], [0.227, 0.651, 5.901], [0.451, 7.987, 6.742], [4.494, 1.259, 5.438], [7.895, 3.502, 12.359], [8.867, 9.812, 10.236], [8.51, 4.269, 9.848], [3.426, 8.861, 8.544], [1.165, 1.52, 9.755], [5.568, 6.543, 10.987], [8.563, 2.838, 5.978], [3.108, 2.455, 11.166], [8.208, 5.837, 5.948], [4.933, 1.289, 12.467], [2.876, 1.287, 7.525], [4.866, 9.222, 12.779], [8.455, 3.114, 7.592], [5.592, 3.574, 5.844], [3.17, 7.472, 11.866], [9.53, 8.482, 6.188], [0.432, 0.506, 7.517], [6.58, 5.996, 5.901], [1.726, 0.815, 5.239], [4.291, 8.251, 9.74], [4.114, 5.325, 6.835], [0.811, 6.047, 8.528], [7.326, 1.817, 5.563], [7.075, 7.142, 10.914], [2.905, 10.324, 11.611], [3.906, 1.06, 11.26], [3.253, 9.0, 12.503], [1.43, 6.865, 7.276], [5.798, 0.067, 13.092], [1.761, 5.754, 6.125], [8.633, 4.579, 11.445], [1.229, 4.064, 10.314], [8.563, 4.352, 5.293], [4.048, 7.008, 14.718], [5.712, 1.647, 7.677], [4.45, 9.741, 7.666], [5.797, 2.002, 6.106], [7.479, 8.33, 12.013], [2.737, 7.598, 7.906], [9.898, 2.016, 5.597], [7.844, 2.999, 21.64], [9.317, 9.998, 23.024], [3.906, 1.496, 19.131], [9.319, 2.998, 23.024], [1.48, 8.248, 21.921], [6.441, 5.977, 17.76], [0.113, 4.746, 23.392], [2.593, 6.498, 21.636], [6.37, 10.327, 17.517], [5.314, 6.5, 21.442], [8.172, 1.249, 23.453], [2.921, 4.748, 23.45], [7.842, 6.501, 21.64], [1.472, 6.525, 18.098], [5.324, 2.955, 19.375], [2.533, 8.31, 18.069], [0.112, 8.248, 23.395], [6.53, 8.374, 19.379], [5.313, 9.998, 21.443], [5.166, 10.033, 19.247], [3.956, 6.816, 17.535], [-0.112, 6.451, 19.295], [0.066, 2.997, 21.436], [5.361, 1.248, 23.399], [2.595, 2.998, 21.636], [8.172, 8.25, 23.453], [4.067, 2.997, 23.026], [4.081, 4.686, 19.143], [6.73, 1.249, 21.928], [2.92, 1.249, 23.45], [5.558, 2.809, 14.592], [1.754, 3.06, 17.819], [6.732, 4.749, 21.926], [9.438, 2.815, 17.728], [5.152, 6.515, 19.249], [-0.048, 9.907, 19.363], [0.064, 9.997, 21.437], [6.588, 4.625, 19.82], [0.064, 6.498, 21.438], [8.173, 4.751, 23.452], [7.8, 8.875, 17.651], [6.728, 8.249, 21.93], [1.482, 4.746, 21.921], [3.775, 9.905, 17.736], [2.674, 4.917, 17.661], [2.59, 1.132, 17.678], [9.277, 4.664, 19.563], [4.064, 9.998, 23.027], [1.218, 8.3, 19.803], [6.356, 1.214, 19.884], [1.316, 4.758, 19.794], [7.878, 4.483, 18.051], [1.481, 1.248, 21.92], [9.318, 6.498, 23.024], [8.923, 0.132, 18.265], [5.362, 4.747, 23.397], [7.81, 1.854, 15.465], [4.065, 6.497, 23.027], [5.316, 2.997, 21.442], [9.3, 1.145, 16.509], [9.269, 8.203, 18.994], [10.011, 3.878, 14.369], [2.92, 8.248, 23.448], [3.986, 8.232, 19.613], [0.112, 1.249, 23.392], [0.419, 0.741, 15.433], [1.235, 10.048, 17.852], [0.944, 1.267, 19.754], [0.221, 3.15, 19.298], [2.592, 9.998, 21.637], [7.841, 9.999, 21.64], [5.36, 8.248, 23.402], [9.359, 6.041, 17.527], [9.047, 9.509, 15.993], [6.934, 7.76, 16.086], [7.38, 3.647, 14.312], [-0.182, 7.126, 14.536], [6.343, 5.38, 14.274], [1.477, 5.375, 15.883], [3.77, 1.617, 16.199], [8.108, 4.578, 15.981], [9.966, 5.545, 15.684], [5.982, 0.022, 14.663], [3.658, 3.624, 14.152], [6.386, 2.937, 17.653], [5.401, 6.093, 15.906], [5.759, 1.391, 16.159], [4.114, 4.567, 16.287], [1.941, 4.665, 13.361], [2.057, 8.864, 13.579], [0.2, 9.355, 14.779], [1.702, 8.268, 16.002], [2.145, 6.888, 14.608], [7.303, 7.987, 14.124]]}, "run_times": ["melt and quench of 2 cells with the learned potential PET-MAD, 64 runs (166 atoms): 2,075 to 6,027 s each on 4 vCPUs (AMD EPYC, Intel Xeon).", "r²SCAN relaxation, 120 runs (166 atoms): 161 to 1,134 s each on 16 vCPUs (AMD EPYC, Intel Xeon).", "HSE06 single point, 3 runs (166 atoms): 475 to 554 s each on 16 vCPUs (AMD EPYC)."]}